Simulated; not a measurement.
{"formula": "Cs2AmNb2O7", "space_group": "Cmcm", "property": "Bader charges", "method": {"name": "r²SCAN, with Bader's analysis of the density", "program": "our DFT code", "known_error": "In our tests on over 100 crystals, our DFT code's and VASP's mean charges of an element differed by 0.01 e in the median, and by about 0.3 e at most, in perchlorates, where our DFT code's match a calculation with all the electrons."}, "notes": ["Sites are numbered by element in the order of the structure's list, and are given only where an element's atoms differ by 0.05 e or more.", "A Bader charge is not an oxidation state: in a salt it's usually smaller, and in an alloy it also counts how the atoms share the space.", "Our own script averages the atoms' charges, and gives any maximum of the density on a bond between two like atoms of a non-metal or metalloid to those atoms.", "Electrons between the atoms, as in an electride, count as an atom's unless the density has a maximum there.", "The values leave out spin–orbit coupling.", "The remaining notes are on the crystal's structure and ground state.", "Nearly all the compounds of Am from which the hull is built are copies of like elements' compounds, so a missing competing phase is likelier than usual.", "A partly filled 5f shell has several states in r²SCAN, and a calculation can end in one that is up to 0.1 eV per atom above the lowest, with another gap and another ranking of the magnetic orders. In our tests against measurement, r²SCAN bound trivalent americium too weakly, by about 0.8 eV for each Am atom, and tetravalent by 0.4. So it can make americium divalent where it really isn't.", "The ground state's moments on americium are the spins alone, without the orbital moments that spin–orbit coupling brings. In trivalent americium, the usual kind, the orbital moment cancels the spin, so americium may really have no moment.", "r²SCAN puts the filled 5f levels of americium too high and the empty ones too low, which can close a gap.", "Without a U, r²SCAN can turn an insulating oxide or halide with moments into a metal.", "r²SCAN can give a metal moments that are too large, or that the real one lacks, and can choose the wrong order."], "caution": "The crystal's structure or ground state is in some doubt; see the notes after the results.", "structure": {"cell": {"a": 23.989, "b": 5.701, "c": 5.689}, "sites": [["Cs", "8g", 0.1905, 0.23, 0.25], ["Am", "4c", 0, 0.2414, 0.25], ["Nb", "8g", 0.0864, 0.7484, 0.25], ["O", "4c", 0, 0.8055, 0.25], ["O", "8e", 0.085, 0, 0], ["O", "8e", 0.4305, 0, 0], ["O", "8g", 0.1629, 0.7178, 0.25]], "relaxed_in": "r²SCAN", "starting_structure": "a guess, made by putting other elements into another crystal's structure, with its cell estimated from like compounds, by learned potentials and a fit to DFT's volumes"}, "values": {"mean_charges_e": {"Cs": 0.84, "Am": 1.84, "Nb": 2.76, "O": -1.29}, "charges_of_unlike_sites_e": {"O1": -1.35, "O2": -1.3, "O3": -1.32, "O4": -1.23}, "mean_basin_volumes_Å3": {"Cs": 31.8, "Am": 18.4, "Nb": 9.2, "O": 13.4}}, "ground_state": {"method": "r²SCAN", "program": "our DFT code", "energy_above_hull_meV_per_atom": 0, "magnetic_order": "antiferromagnetic"}, "notes_on_the_results": {"notes": ["The remaining notes are on the crystal's structure and ground state.", "Spin–orbit coupling takes the ground state's density of states at the Fermi level from 0.25 to 0.50 per eV per atom. So large a change may come from a sharp peak, and is then unreliable."]}, "run_times": {"this_property": ["Our DFT code, r²SCAN single point with Bader charges (24 atoms, 280 k-points, spin-polarised): 3.8 min on 16 vCPUs (Intel Xeon)."]}}